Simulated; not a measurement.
{"formula": "C9H10N4S2", "space_group": "P-1", "property": "band gap", "method": {"name": "HSE06, without phonons or spin–orbit coupling, but for the values that name the coupling", "program": "dft", "known_error": "In our tests on crystals of molecules or rare-gas atoms, HSE06's gap was 2 to 4.6 eV narrower than our G₀W₀'s and 3.8 narrower than one measured band gap, though 0.3 above one edge of absorption."}, "notes": ["HSE06's band edges were sought on its k-mesh, at points where the ground state's bands lie at or near their edges, and where its own levels pointed to a narrower gap. So a place that symmetry doesn't fix is usually taken from those bands, and is only rough.", "Coordinates of k are in the reciprocal axes of the conventional cell."], "structure": {"cell": {"a": 6.81, "b": 9.19, "c": 9.471, "alpha": 68.49, "beta": 72.32, "gamma": 73.67}, "sites": [["C", "2i", 0.0264, 0.176, 0.4811], ["C", "2i", 0.0875, 0.7186, 0.4414], ["C", "2i", 0.1881, 0.3624, 0.0768], ["C", "2i", 0.205, 0.0777, 0.0789], ["C", "2i", 0.2578, 0.2393, 0.0133], ["C", "2i", 0.2644, 0.1551, 0.607], ["C", "2i", 0.2729, 0.6456, 0.9447], ["C", "2i", 0.3871, 0.7151, 0.8038], ["C", "2i", 0.3945, 0.4344, 0.8433], ["H", "2i", 0.0308, 0.856, 0.5962], ["H", "2i", 0.0883, 0.3717, 0.1871], ["H", "2i", 0.0948, 0.063, 0.1918], ["H", "2i", 0.1328, 0.0578, 0.0004], ["H", "2i", 0.1859, 0.6993, 0.035], ["H", "2i", 0.2437, 0.6504, 0.4458], ["H", "2i", 0.3441, -0.0162, 0.0932], ["H", "2i", 0.4147, 0.8356, 0.7585], ["H", "2i", 0.4626, 0.1632, 0.7251], ["H", "2i", 0.4306, 0.958, 0.4016], ["N", "2i", 0.2241, 0.1044, 0.5072], ["N", "2i", 0.2768, 0.4875, 0.9667], ["N", "2i", 0.3879, 0.2851, 0.8668], ["N", "2i", 0.4437, 0.1064, 0.6566], ["S", "2i", 0.0573, 0.2968, 0.6726], ["S", "2i", 0.5057, 0.5845, 0.6939]], "relaxed_in": "r²SCAN+rVV10", "starting_structure": "a measured one from the Crystallography Open Database"}, "values": {"band_gap_eV": 4.21, "gap_type": "indirect", "valence_top_at": "zone-boundary point k = (0, 0.5, 0.5)", "conduction_bottom_at": "near k = (0.13, 0.39, 0.65)", "least_direct_gap_eV": 4.24, "least_direct_gap_at": "near k = (−0.03, 0.55, 0.41)", "band_gap_with_spin_orbit_eV": 4.21}, "ground_state": {"method": "r²SCAN+rVV10", "program": "dft", "energy_above_hull_meV_per_atom": 216, "band_gap_eV": 3.37, "magnetic_order": "none"}, "notes_on_the_results": {"notes": ["At their nearest, the two edges' k-points lie 0.20 Å⁻¹ apart.", "Spin–orbit coupling doesn't change the gap in r²SCAN on this structure, and so is taken not to change HSE06's."]}, "run_times": {"this_property": ["HSE06 single point with band energies (50 atoms, 12 k-points, bands at 8 k-points): 41 s on 16 vCPUs (AMD EPYC).", "r²SCAN single point, 2 runs (50 atoms): 9 s (24 k-points) and 13 s (80 k-points) on 16 vCPUs (AMD EPYC).", "r²SCAN single point with band energies, 3 runs (50 atoms, 24 k-points): from 12 s (bands at 30 k-points) to 25 s (bands at 93 k-points) on 16 vCPUs (AMD EPYC), summing to 52 s.", "r²SCAN+SOC single point with band energies (50 atoms, 24 k-points, with a search for the band edges over many further k-points): 22 s on 16 vCPUs (AMD EPYC).", "Together these used 37 vCPU-minutes.", "Of these, the runs added for a study of the band edges with spin–orbit coupling (methods run: r²SCAN, r²SCAN+SOC) used 26 vCPU-minutes.", "A calculation may also rest on runs that weren't added for it."]}}